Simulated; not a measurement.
{"formula": "Cs8P2S", "space_group": "Immm", "property": "refractive index and optical absorption", "method": {"name": "r²SCAN+rVV10 by independent particles, moved to HSE06's gap, without excitons, local fields, phonons or spin–orbit coupling", "program": "dft", "known_error": "In our tests on 54 crystals with direct gaps over 1.2 eV, it missed the refractive index measured below the gap by 3% on average, while Abbe numbers were about a quarter too high, and absorption near the edge was often only half the measured."}, "notes": ["The onsets share the error of HSE06's gap. In our tests on 150 semiconductors to which it gave 1 to 4 eV, HSE06 missed the measured gap by 0.3 eV on average, and was up to about 1 eV too narrow in ionic ones."], "caution": "The crystal's structure or ground state is in some doubt; see the notes after the results.", "structure": {"cell": {"a": 5.931, "b": 8.392, "c": 17.95}, "sites": [["Cs", "4g", 0, 0.2655, 0], ["Cs", "4i", 0, 0, 0.1845], ["Cs", "8l", 0, 0.2353, 0.3539], ["P", "4j", 0.5, 0, 0.3187], ["S", "2b", 0, 0.5, 0.5]], "relaxed_in": "r²SCAN+rVV10", "starting_structure": "a guess, made by putting other elements into a known structure and scaling its cell"}, "values": {"refractive_index_at_long_wavelengths": 2.45, "electronic_permittivity": 6.01, "refractive_index_at_589_nm": 3.04, "refractive_index_at_589_nm_by_polarisation": {"along a": 2.75, "along b": 2.56, "along c": 3.82}, "birefringence_at_long_wavelengths": 0.115, "birefringence_at_589_nm": 1.261, "abbe_number": null, "onset_of_direct_absorption_at_1_per_μm_eV": 1.63, "onset_above_band_gap_eV": 0.49, "onset_of_direct_absorption_at_10_per_μm_eV": 2.02, "direct_absorption_at_589_nm_per_μm": 25, "efficiency_of_an_ideal_solar_cell_0.5_μm_thick_by_direct_absorption_percent": 20.2}, "ground_state": {"method": "r²SCAN+rVV10", "program": "dft", "energy_above_hull_meV_per_atom": 11, "magnetic_order": "none"}, "notes_on_the_results": {"notes": ["Every transition is moved up by 0.49 eV, which makes the least direct gap 1.42 eV, as in HSE06. The band gap in HSE06 is 1.14 eV, and without phonons nothing is absorbed between the two.", "The transition across r²SCAN+rVV10's least direct gap, at Γ, is weak: its Kane energy 2|p|²/m is 0.18 eV, as a mean over polarisations (0.54 along a, 0.00 along b and 0.00 along c). The first transition at that point whose mean Kane energy is 1 eV or more lies 1.59 eV higher.", "Some polarisation reaches 1 per μm at 1.52 eV, and at 1.67 eV all of them do, a spread of 0.16 eV. By axis, it is first reached at 1.52 eV along a, 1.61 eV along b and 1.67 eV along c.", "Up to 8 eV, the mean ε₂, smoothed by 0.1 eV, has peaks of 4.9 at 2.1 eV and 8.3 at 3.3 eV.", "Light of 589 nm lies above the direct gap, so the index there is the real part of a complex one, which we haven't tested and which can change fast with the wavelength. The mean index doesn't rise from 656 nm to 486, where it is 3.05 and 2.93, so it has no Abbe number.", "The mean indices, the absorption, its onsets and the efficiency are from n and k averaged over the three principal polarisations, whose permittivities are the eigenvalues of the complex tensor. The electronic permittivity is the mean of those eigenvalues in the static limit, and so needn't be the mean index squared. At 589 nm the three polarisations have indices of 2.56, 2.75 and 3.82, and coefficients 4πk/λ of 15, 7.5 and 54 per μm. Where the polarisations differ much, a real film or powder can be far from their mean, depending on its grains' size and orientation.", "Sunlight (AM1.5G) offers 43.1 mA/cm² above the band gap of 1.14 eV, of which a film 500 nm thick on a mirror, with no reflection at its front, absorbs 26.4 by direct transitions. With only the radiative loss of a perfect absorber with that gap, a film's efficiency would be 20.2%.", "The remaining notes are on the crystal's structure and ground state.", "At its size, the gap in r²SCAN+rVV10 is typically 20 to 40% too narrow, by our tests, and can be under half the real one."]}, "run_times": {"this_property": ["HSE06 single point with band energies (11 atoms, 48 k-points, bands at 4 k-points): 23 s on 32 vCPUs (Intel Xeon).", "r²SCAN+rVV10 single point with independent-particle optics (11 atoms, 72 k-points, 119 bands, k·p interpolation between the k-points): 1.7 min on 4 vCPUs (Intel Xeon).", "r²SCAN+rVV10 single point with independent-particle optics (11 atoms, 72 k-points, 1 k-point for the optics, 20 empty bands): 69 s on 4 vCPUs (Intel Xeon).", "Together these used 24 vCPU-minutes."]}}